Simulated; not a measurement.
{"formula": "CsAsSe2", "space_group": "Pbca", "property": "point defect", "of": {"defect": "interstitial Cs"}, "method": {"name": "r²SCAN+rVV10 supercell at one k-point, searched from several starting structures in PBEsol, corrected for its size, and set against HSE06's band edges", "program": "VASP 6.6.1, with our DFT code for the band edges and the permittivity, and pydefect 0.10.1 for the correction"}, "notes": ["Charges from +1 to −1 were calculated, in a supercell of 64 atoms whose images lie 11.8 Å apart. There, at one mean-value k-point, away from Γ, VASP relaxed seven defect structures with PBEsol, and then, with r²SCAN+rVV10, the best at each charge that the defect held. A relaxation stops, often at its first step in the second functional, once it is predicted to gain under 4 meV more in the first or 8 meV in the second, and that gain is counted. One that runs out of steps may have up to 50 meV left. The size correction (after Kumagai and Oba) uses a static permittivity of 6.9 to 9.1 by axis.", "Only its likeliest places were calculated, so a lower one may have been missed. Only the nearest neighbours are listed, so longer bonds may be left out.", "The remaining notes are on the crystal's structure and ground state.", "A real form can lie above another if it is made at high pressure or temperature. DFT can also misrank two forms, as r²SCAN puts rutile above anatase, and hcp Co above bcc.", "The gap in r²SCAN+rVV10 is typically 20 to 30% too narrow, by our tests."], "caution": "Some of these results are doubtful; see the notes after them.", "values": {"host_band_gap_eV": 2.0, "stable_charges": [1, 0], "further_charges_may_be_stable": true, "transition_levels": [{"charges": "+1/0", "above_valence_band_eV": 1.13, "below_conduction_band_eV": 0.87}], "formation_energy_with_fermi_level_at_valence_band_top_eV": {"+1": 1.41, "0": 2.54}, "formation_energy_with_fermi_level_in_mid_gap_eV": 2.41, "growth_for_these_energies": {"favours_the_defect": "most", "chemical_potentials_from_elements_at_0_K_eV": {"Cs": -2.33}, "in_equilibrium_with": ["solid Cs₃AsSe₄ from the Materials Project", "solid Cs₅As₅Se₉ from the Materials Project"]}, "opposite_growth": {"chemical_potentials_from_elements_at_0_K_eV": {"Cs": -2.6}, "in_equilibrium_with": ["solid CsAs₂Se₃ from the Materials Project", "solid CsAsSe₃ from Alexandria"], "adds_to_formation_energy_eV": 0.27}, "unpaired_electrons": {"+1": 0, "0": 1}, "capture_of_a_carrier": {"charge_before": 0, "captures": "hole", "zero_phonon_line_eV": 1.13, "relaxation_energy_eV": 0.58, "mean_phonon_energy_meV": null, "huang_rhys_factor": null, "classical_barrier_to_nonradiative_capture_eV": null, "emission_peak_if_radiative_eV": 0.55, "emission_width_at_300_K_eV": 0.41}}, "structure": {"cell": {"a": 6.806, "b": 9.651, "c": 16.533}, "sites": [["Cs", "8c", 0.1352, 0.1953, 0.0767], ["As", "8c", 0.2379, 0.0294, 0.2847], ["Se", "8c", 0.0155, 0.6323, 0.7153], ["Se", "8c", 0.1353, 0.029, 0.4184]], "relaxed_in": "r²SCAN+rVV10", "starting_structure": "a measured one from the Crystallography Open Database"}, "ground_state": {"method": "r²SCAN+rVV10", "program": "our DFT code", "energy_above_hull_meV_per_atom": 7, "magnetic_order": "none"}, "notes_on_the_results": {"notes": ["Aligned by the mean electrostatic potential, HSE06's valence-band top lies 0.20 eV below r²SCAN+rVV10's, and its conduction-band bottom 0.25 eV above r²SCAN+rVV10's, whose gap is 1.54 eV with the supercell's settings. Unless it is said below, a deep level stays put while those edges move, so its depth changes by that edge's shift.", "At a charge of +1, it has 5 Se at 3.21 to 3.76 Å, 2 Cs at 3.46 to 3.60 Å and 1 As at 3.70 Å, and one Se atom has moved 1.5 Å away from it. At a charge of 0, with one unpaired electron and 49% of the atoms' spin on one As, it has 6 Se at 3.17 to 3.66 Å, 2 Cs at 3.45 to 3.61 Å and 2 As at 3.61 to 3.81 Å, and one Cs atom has moved 1.4 Å away from it. At a charge of −1, it has 5 Se at 3.24 to 3.56 Å, 3 Cs at 3.44 to 3.85 Å and 2 As at 3.64 to 3.77 Å, and one Cs atom has moved 1.3 Å away from it.", "From its element at 0 K, whatever else that would form, it costs 2.33 eV less.", "At a charge of 0 the defect can capture a hole from the valence-band top, which frees 1.13 eV. The atoms then rearrange, by 54.9 amu^½ Å in mass-weighted distance, and give 0.58 eV to phonons, so the emission peaks at 0.55 eV. Of that relaxation, 0.04 eV is the correction for the cell's size, mostly for the ions' polarisation beyond it. The motion and its forces are only those within the cell. An atom moves by 1.5 Å or more, so that distance is too long if a like site lies nearer. By the forces that set off that motion, the phonons' mean energy is 12 meV, and so the Huang–Rhys factor is 51. That makes the band 0.19 eV wide at half its height in the cold, and 0.41 eV at 300 K. The two states' parabolas cross 0.13 eV up, which is the classical barrier to capture without light. Any error in HSE06's gap passes into these energies. One pair of parabolas doesn't describe so long a move, so the phonons' energy, the Huang–Rhys factor and the barrier can't be trusted. In our tests in GaN, this method's emission peaks were 0.15 to 0.9 eV too low.", "At a charge of −1 the defect has more electrons than its kind usually holds. The extra electrons may be trapped on the host's atoms beside it, and no run shows whether they would be lower if trapped far away.", "A charge more negative than 0 would be unusual for this defect, and isn't counted. Whether a charge more negative than 0 is stable isn't known, since that turns on an energy that this method can't give.", "These numbers aren't settled, and are only for information. With the Fermi level at the valence-band top, the formation energy came out at 4.05 eV at a charge of −1. Counted from the valence-band top, the runs put the level (0/−1) at 1.50 eV.", "The remaining notes are on the crystal's structure and ground state.", "The crystal lies 7 meV per atom above another structure of this formula, a measured one (COD 2208447) in space group P2_1/c."], "on_the_method": {"known_error": "This sort of defect wasn't checked systematically, but donors' levels deeper than 0.1 eV were 0.4 eV from measured ones on average, and anion vacancies' 0.6 eV; formation energies were 0.5 eV off for Schottky and Frenkel pairs, nearly all in halides, and a like calculation of neutral oxygen vacancies was 0.8 eV off."}}, "run_times": {"this_property": ["Our DFT code, r²SCAN single point (32 atoms, 12 k-points): 24 s on 4 vCPUs (AMD EPYC).", "Our DFT code, r²SCAN single point (32 atoms, 40 k-points): 21 s on 16 vCPUs (AMD EPYC).", "Our DFT code, r²SCAN single point with band energies, 3 runs (32 atoms): from 23 s (12 k-points, bands at 18 k-points) to 31 s (12 k-points, bands at 39 k-points) on 16 vCPUs, summing to 80 s.", "Our DFT code, HSE06 single point with band energies (32 atoms, 6 k-points, bands at 2 k-points): 4.2 min on 32 vCPUs (Intel Xeon).", "Our DFT code, r²SCAN DFPT Γ-point phonons, permittivity and Born charges with their ground state (32 atoms, 18 k-points, further k-points of its own for the field's response): 8.1 min on 16 vCPUs (Intel Xeon).", "pydefect, finite-size charge corrections, 9 runs: 2 to 4 s each on 4 vCPUs (AMD EPYC), summing to 25 s.", "Its runs, timed or not, include those on the perfect crystal, and any on an element, but not those behind its hull of competing phases."]}}